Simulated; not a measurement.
{"step": "Ni(iPr-dad)* → Ni(CH3CH(CH3)NCHCHNC(CH3)CH3)* + H*", "abbreviations": {"iPr-dad": "1,4-diisopropyl-1,4-diazabutadiene, C8H16N2"}, "face": "NiAl(110)", "about": "Part of a network of reactions for the thermal atomic layer deposition of NiAl on itself. The slab was cut from the crystal at rev-vdW-DF2's lattice (a = 2.881 Å), and is 6.2 Å thick, with its lowest 50% of atoms held and Al and Ni outermost. In rev-vdW-DF2 it had the lowest surface energy of 8 endings of 5 low-index faces that aren't polar, each in its smallest cell, at chemical potentials midway between those of the film's equilibria with its two neighbouring solids. In rev-vdW-DF2's tests of this slab with Cl, CO and an adatom, a finer k-mesh than the energies' moved an energy of adsorption by up to 0.02 eV (1.2%), a wider cell (where the site was the same) by 0.01 eV (1.1%), and more held layers by 0.04 eV (2.9%), where the percentages are of those energies' mean size.", "method": "Plane-wave PAW DFT in our DFT code. rev-vdW-DF2 made the structures and vibrations, from starts that learned potentials proposed, and r²SCAN+rVV10, optB88-vdW and RPBE are single points on those structures. optB88-vdW is close kin to rev-vdW-DF2, so their agreement shows little, and RPBE has no dispersion, so it binds large fragments too weakly. A star marks what is adsorbed. Each fragment is alone in its cell on a clean face, where a film that grows is crowded and rough. Energies are electronic, with no zero-point energy unless they say so. The slab is Al56Ni56, with its lowest 56 atoms held, in a cell of 1.64 nm² by 25 Å, with a dipole correction. Its k-mesh is 2×2 shifted for structures and 3×3 for energies, which are extrapolated from a Gaussian smearing of 0.2 eV. Each energy had a search for lower electronic states. rev-vdW-DF2's also tested for a magnet, and the other methods have spin only where it found one. Wavenumbers are with the slab held still, so by the reduced mass the stretch of a bond to one of its atoms is too low, by up to about half where that atom is much the lighter. Reactants and products are each at their lowest found, and apart, from runs that aren't among those timed here. Atoms count as bonded within 1.22 times the sum of their covalent radii plus 0.1 Å, and hollows of different stacking aren't told apart.", "search": "The learned potential PET-MAD began 18 scans and 40 guesses with the bonds half made, and refined the lowest, which it also tried at 24 other places. Another learned potential climbed from 32 copies of the lowest tops. DFT tried 4 of the lowest paths, and a lower one may exist. Moves between sites and conformers are taken to be faster than the step. One calculator jumped between all these structures, which is the likely cause of any warning on its trajectory's energy.", "known_errors": ["Against 15 barriers of small molecules on Ru, Rh, Ir and NiAl, derived from measurements (three are those of functionals that match molecular beams, one of them RPBE), the mean absolute error was 0.41 eV (46% of the mean size) in rev-vdW-DF2, 0.50 (55%) in r²SCAN+rVV10, 0.35 (39%) in optB88-vdW and 0.16 (18%) in RPBE. On average rev-vdW-DF2 put the 7 from the gas 0.56 eV (77%) too low, the 5 splittings on the surface 0.29 eV (31%) too low and the 3 recombinations 0.28 eV (22%) too high. In rev-vdW-DF2, 29 differences between them of over 0.2 eV (0.87 on average) were 58% off, and 86% had the right sign. So rev-vdW-DF2 missed our pass mark (0.2 eV and 25%, with differences under 50% off and 85% right in sign). RPBE met it. Trends between faces are barely tested. No measured case had a halogen, a precursor or a large ligand, or was on Mo or a silicide.", "In all 26 whole reactions that were checked against tabulated enthalpies (of metal halides, carbonyls and RuO₄), all four methods put the way from the gaseous precursor to the film too far uphill, by a mean 1.6 to 1.9 eV a molecule (47% to 57% of the mean size). Their spread doesn't show this error, and how it's shared among the steps is unknown.", "A random 162 steps were searched again on PET-MAD alone, about three times as hard and from another seed. In rev-vdW-DF2 its top was over 0.1 eV lower (about 14% of a typical barrier) in 24, and that much higher in 11. Only 10 of the lower ones were converged saddles that lead to the products, and those were at most 0.5 eV lower.", "As a test of the program alone, VASP made r²SCAN+rVV10 single points on the same structures for 1099 steps of smaller fragments without spin. Its barriers differed from our DFT code's by a mean 0.004 eV (0.6% of their mean size), and by at most 0.03."], "outcome": "The top is a saddle that was converged on DFT's forces, with a negative curvature along its mode. DFT relaxations from its two sides gave the structures before and after it. Those could stop at 0.05 eV/Å, so either may be a shelf and no true minimum.", "top_above_the_reactants_eV": {"rev-vdW-DF2": 0.81, "r²SCAN+rVV10": 0.53, "optB88-vdW": 0.9, "RPBE": 1.58, "range": "1.05 eV, 110% of their mean size (0.37 eV without RPBE)"}, "reaction_energy_eV": {"rev-vdW-DF2": 0.14, "r²SCAN+rVV10": 0.03, "optB88-vdW": 0.18, "RPBE": 0.53, "range": "0.50 eV, 227% of their mean size (0.15 eV without RPBE)", "signs": "too near zero to tell"}, "rates": {"about": "By transition-state theory, at kT/h over the highest in free energy of the top and the two sides, with no tunnelling, diffusion or count of equivalent paths. Where two fragments meet, a constant is per site, and is to be multiplied by both coverages. The adsorbate's atoms vibrate harmonically on a rigid slab, with imaginary modes and those under 50 cm⁻¹ raised to that, which understates the entropy of what is loosely bound.", "°C": [200, 300, 400], "forward": {"rev-vdW-DF2_zero_point_change_to_the_top_eV": -0.21, "rev-vdW-DF2_prefactor_over_the_top_at_300_°C_per_s": "2.5e+11", "log10_rate_constant_per_s": {"rev-vdW-DF2": [5.0, 6.2, 7.0], "r²SCAN+rVV10": [7.9, 8.6, 9.0], "optB88-vdW": [4.1, 5.4, 6.3], "RPBE": [-3.2, -0.6, 1.2], "range": [11.1, 9.2, 7.8], "range_without_RPBE": [3.8, 3.2, 2.7]}}, "backward": {"rev-vdW-DF2_zero_point_change_to_the_top_eV": -0.03, "rev-vdW-DF2_prefactor_over_the_top_at_300_°C_per_s": "4.4e+11", "log10_rate_constant_per_s": {"rev-vdW-DF2": [4.9, 6.1, 6.9], "r²SCAN+rVV10": [6.6, 7.5, 8.1], "optB88-vdW": [4.3, 5.6, 6.5], "RPBE": [0.8, 2.7, 4.0], "range": [5.8, 4.8, 4.1], "range_without_RPBE": [2.3, 1.9, 1.6]}}}, "in_rev-vdW-DF2": {"apart": {"Ni(iPr-dad)*": "Ni to 2 Al and 2 Ni", "Ni(CH3CH(CH3)NCHCHNC(CH3)CH3)*": "Ni to 2 Al and 2 Ni; N to 1 Al", "H*": "H to 1 Al and 2 Ni"}, "along_the_path": {"before": {"eV_against_the_top_on_the_structures_mesh": -0.73, "parting_C18–H19_Å": 1.11, "bonded": "Ni to 2 Al and 1 Ni; N to 1 Al; C to 1 Ni"}, "top": {"eV_against_the_top_on_the_structures_mesh": 0.0, "parting_C18–H19_Å": 1.67, "bonded": "Ni to 2 Al and 1 Ni; N to 1 Al; C to 1 Ni; H to 1 Ni"}, "after": {"eV_against_the_top_on_the_structures_mesh": -0.38, "parting_C18–H19_Å": 3.12, "bonded": "Ni to 2 Al and 1 Ni; N to 1 Al; C to 1 Ni (×2); H to 1 Al and 2 Ni"}}, "at_the_top": {"bonds_to_the_slab_Å": {"Ni1–Al(s)": [2.25, 2.76], "Ni1–Ni(s)": [2.37], "N12–Al(s)": [1.92], "C13–Ni(s)": [2.23], "H19–Ni(s)": [1.64]}, "own_bonds_Å": {"C2–C6": 1.53, "C6–C8": 1.53, "Ni1–N12": 2.0, "C6–N12": 1.5, "N12–C13": 1.44, "C13–C15": 1.4, "Ni1–N17": 1.98, "C15–N17": 1.37, "N17–C18": 1.35, "C18–C20": 1.5, "C18–C24": 1.51}, "bader_charge_e": -1.07, "bader_charges_e": {"Ni1": -0.02, "C2": 0.02, "C6": 0.32, "C8": 0.01, "N12": -1.26, "C13": 0.21, "C15": 0.37, "N17": -1.14, "C18": 0.47, "C20": 0.01, "C24": 0.02}, "work_function_eV": {"clean": 4.87, "with_it": 3.97}, "d_band_centre_of_the_bonded_atoms_when_clean_eV": -1.54, "moment_of_the_cell_μB": 0.43, "largest_move_of_a_slab_atom_Å": 0.29, "wavenumbers_cm-1": "619i 51 67 77 87 101 133 140 156 172 183 200 212 214 228 247 259 276 294 342 350 395 410 438 508 537 599 633 722 746 773 810 830 849 887 896 917 921 927 960 983 1035 1101 1102 1124 1145 1147 1196 1242 1305 1325 1342 1344 1346 1354 1363 1383 1409 1415 1420 1429 1440 1444 1450 1453 1470 2881 2904 2906 2915 2927 2965 2976 2989 2996 3002 3003 3010 3028 3045 3082", "structure_Å": "Ni1 0.00 0.00 1.67; C2 -1.55 -0.79 4.13; H3 -0.64 -1.15 4.63; H4 -2.35 -0.72 4.89; H5 -1.36 0.23 3.75; C6 -1.97 -1.72 3.00; H7 -2.86 -1.29 2.50; C8 -2.35 -3.11 3.52; H9 -1.54 -3.54 4.14; H10 -3.24 -3.03 4.16; H11 -2.57 -3.81 2.70; N12 -0.92 -1.76 1.93; C13 0.16 -2.70 2.09; H14 -0.10 -3.73 2.32; C15 1.40 -2.19 2.49; H16 2.18 -2.88 2.82; N17 1.54 -0.84 2.60; C18 2.76 -0.30 2.83; H19 3.30 -0.27 1.25; C20 2.78 1.15 3.20; H21 2.63 1.25 4.30; H22 1.97 1.71 2.70; H23 3.74 1.62 2.96; C24 3.90 -1.12 3.41; H25 3.71 -1.31 4.48; H26 4.05 -2.07 2.89; H27 4.83 -0.55 3.32; Al(s) 1.23 -0.25 -0.20; Al(s) -1.31 -1.82 0.06; Ni(s) -1.25 0.71 -0.22; Ni(s) 1.11 -2.83 0.07; Ni(s) 3.60 -1.01 -0.18"}}, "notes": ["Whatever has over nine atoms other than H is in a wider cell than the rest. Each energy is taken against its own cell's clean slab."], "run_times": ["a search for a fragment's poses with the learned potential PET-MAD (139 atoms): 1,928 s on 16 vCPUs (AMD EPYC).", "a search for a step's saddles with the learned potential PET-MAD (139 atoms): 1,379 s on 16 vCPUs (AMD EPYC).", "rev-vdW-DF2 search for a saddle and its ends in our DFT code, with the learned potential PET-MAD choosing the steps, 2 runs (139 atoms): 3,004 to 3,258 s each on 16 vCPUs (AMD EPYC).", "rev-vdW-DF2 relaxation of a slab in our DFT code (112 atoms): 39 s on 16 vCPUs (AMD EPYC).", "rev-vdW-DF2 single point on a slab in our DFT code, with a search for lower electronic states, 2 runs (112 atoms): 30 to 340 s each on 16 vCPUs (AMD EPYC).", "r²SCAN+rVV10 single point on a slab in our DFT code, with a search for lower electronic states (112 atoms): 181 s on 16 vCPUs (AMD EPYC).", "optB88-vdW single point on a slab in our DFT code, with a search for lower electronic states (112 atoms): 49 s on 16 vCPUs (AMD EPYC).", "RPBE single point on a slab in our DFT code, with a search for lower electronic states (112 atoms): 39 s on 16 vCPUs (AMD EPYC).", "searches for saddles and their ends with a learned potential, and not DFT (139 atoms): 20 s on one shared H100.", "rev-vdW-DF2 single point on a slab in our DFT code, with a search for lower electronic states (139 atoms): 271 s on 32 vCPUs (AMD EPYC).", "r²SCAN+rVV10 single point on a slab in our DFT code, with a search for lower electronic states (139 atoms): 268 s on 32 vCPUs (AMD EPYC).", "optB88-vdW single point on a slab in our DFT code, with a search for lower electronic states (139 atoms): 220 s on 32 vCPUs (AMD EPYC).", "RPBE single point on a slab in our DFT code, with a search for lower electronic states (139 atoms): 168 s on 32 vCPUs (AMD EPYC).", "rev-vdW-DF2 force constants of an adsorbate by finite differences in our DFT code, 5 runs (139 atoms): 1,845 to 2,596 s each on 16 vCPUs (AMD EPYC)."]}